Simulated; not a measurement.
{"formula": "Ag2CdGeTe2Se2", "space_group": "C2", "property": "point defect", "of": {"defect": "Mn on Ge's site"}, "method": {"name": "DD-RSH-CAM supercell at one k-point, with the atoms held where r²SCAN+rVV10 left them after a search in PBEsol, and corrected for its size", "program": "VASP 6.6.1, with our DFT code for the band gap and the permittivities, and pydefect 0.10.1 for the correction", "known_error": "Only four levels of V to Ni in semiconductors were checked, which were 0.5 eV from measured ones on average and up to 1.2."}, "notes": ["Those differ slightly, which adds to the error of any difference between the runs, and can by itself fail a check.", "Only the nearest neighbours are listed, so longer bonds may be left out.", "The remaining notes are on the crystal's structure and ground state.", "The ground state's two gaps alone don't show whether spin–orbit coupling has inverted the bands.", "r²SCAN+rVV10 puts Cu's and Ag's filled d levels too high, so such a compound's gap is typically 0.6 to 1.1 eV too narrow, and can close.", "With spin–orbit coupling a gap in r²SCAN+rVV10 is usually too narrow, unless the bands are inverted, so it needn't be nearer the real one than the gap without."], "caution": "Some of these results are doubtful; see the notes after them.", "values": {"host_band_gap_eV": 1.01, "stable_charges": null, "transition_levels": [{"charges": "+1/0", "above_valence_band_eV": null, "below_conduction_band_eV": null}, {"charges": "0/-1", "above_valence_band_eV": null, "below_conduction_band_eV": null}, {"charges": "-1/-2", "above_valence_band_eV": null, "below_conduction_band_eV": null}]}, "structure": {"cell": {"a": 13.625, "b": 6.096, "c": 6.067, "beta": 115.02}, "sites": [["Ag", "4c", 0.2481, 0, 0.2837], ["Cd", "2a", 0, 0.5347, 0], ["Ge", "2b", 0, 0.0522, 0.5], ["Te", "4c", 0.1307, 0.7986, 0.8459], ["Se", "4c", 0.114, 0.2608, 0.3693]], "relaxed_in": "r²SCAN+rVV10", "starting_structure": "a calculated one from the Open Quantum Materials Database"}, "ground_state": {"method": "r²SCAN+rVV10", "program": "our DFT code", "energy_above_hull_meV_per_atom": 34, "magnetic_order": "none"}, "notes_on_the_results": {"notes": ["Charges from +3 to −3 were calculated, in a supercell of 48 atoms whose images lie 11.5 Å apart. There, at one mean-value k-point, away from Γ, VASP relaxed 39 defect structures with PBEsol, and then, with r²SCAN+rVV10, the best at each charge that the defect held. A relaxation stops, often at its first step in the second functional, once it is predicted to gain under 4 meV more in the first or 8 meV in the second, and that gain is counted. One that runs out of steps may have up to 50 meV left. The size correction (after Kumagai and Oba) uses a static permittivity of 11.1 to 12.1 by axis, from our DFT code's perturbation theory with r²SCAN. That functional gives this crystal a direct gap of only 0.35 eV, so the permittivity is a rough one, from a coarse k-mesh that avoids the points of high symmetry.", "VASP then ran DD-RSH-CAM on six of the defect's structures and on the perfect cell, with the atoms held. Those are the states that were stable in r²SCAN or might become so, with any other spin that lay lowest in PBEsol but that neither of the two could hold, and the hybrid hasn't tested any other charge. The valence-band top is the perfect cell's highest level, moved by r²SCAN's step from its k-point to the true top, and the gap of 1.0 eV is DD-RSH-CAM's by our DFT code. These values leave out spin–orbit coupling, which narrows the ground state's gap by 0.11 eV. DD-RSH-CAM's share of exact exchange falls from 100% at short range to 10% at long range, which is the inverse of the crystal's electronic permittivity, and is half way between at 0.4 Å.", "A carrier is widely spread in the hybrid. In so small a cell its exchange with itself and the size correction then make its level too deep, so that isn't settled. In our tests such acceptors came out 0.15 to 0.35 eV deeper than measured.", "As the Fermi level rises through the gap, the defect's charge seems to go from +1 to 0, then −1, then −2. (+1/0) isn't settled, and came out 0.16 eV above the valence-band top and 0.85 eV below the conduction-band bottom. (0/−1) isn't settled, and came out 0.24 eV above the valence-band top and 0.76 eV below the conduction-band bottom. (−1/−2) isn't settled, and came out 0.63 eV above the valence-band top and 0.38 eV below the conduction-band bottom.", "Counting from the valence-band top, the study from r²SCAN+rVV10's energies, in HSE06's gap of 0.8 eV, has (+1/−1) at 0.24 eV. That puts (+1/−1) 0.56 eV below HSE06's conduction-band bottom. Not all of that study's levels are settled.", "At a charge of +1, with two unpaired electrons and 65% of the atoms' spin on one Mn, it has 2 Se at 2.40 Å and 2 Te at 2.65 Å, where Ge had 2 Se at 2.39 Å and 2 Te at 2.61 Å. At a charge of 0, with three unpaired electrons and 74% of the atoms' spin on one Mn, it has 2 Se at 2.39 Å and 2 Te at 2.66 Å, where Ge had 2 Se at 2.39 Å and 2 Te at 2.61 Å. At a charge of −1, with four unpaired electrons and 86% of the atoms' spin on one Mn, it has 2 Se at 2.42 Å and 2 Te at 2.70 Å, where Ge had 2 Se at 2.39 Å and 2 Te at 2.61 Å. At a charge of −2, with five unpaired electrons and 97% of the atoms' spin on one Mn, it has 2 Se at 2.47 Å and 2 Te at 2.72 Å, where Ge had 2 Se at 2.39 Å and 2 Te at 2.61 Å.", "In DD-RSH-CAM some of the charge is in a band at a charge of +3 and −3, so those are left out.", "At a charge of 0, DD-RSH-CAM leaves a force of 1.4 eV/Å, net of any in the perfect cell, on an atom, so that state might gain up to some tenths of an eV by relaxing. At a charge of +1 and 0 a carrier has a wide orbital, which in so small a cell gains up to 0.16 eV too much by exchange with itself, so it may be bound that much less.", "Where Mn has a partly filled d or f shell, its levels are less sure, since its structures and spins come from semilocal functionals, and a hybrid too can misplace such a shell. At a charge of +1 and 0 the host's own atoms have taken moments in the hybrid, which the runs without spin lack. That can make it far too stable, so these levels and energies can't be trusted."]}, "run_times": {"this_property": ["Our DFT code, r²SCAN DFPT permittivity and Born charges with their ground state (8 atoms, 180 k-points, further k-points of its own for the field's response): 3.5 min on 16 vCPUs (AMD EPYC).", "Our DFT code, RPA@r²SCAN dielectric matrix at one q-point with its ground state (8 atoms, 4 k-points, 953 empty bands, 150 eV screening cutoff): 22 s on 16 vCPUs (AMD EPYC).", "Our DFT code, DD-RSH-CAM single point (8 atoms, 75 k-points): 2.3 min on 16 vCPUs (AMD EPYC).", "Our DFT code, DD-RSH-CAM's screened stand-in single point with band energies (8 atoms, 75 k-points, bands at 2 k-points): 3.1 min on 16 vCPUs (AMD EPYC).", "Our DFT code, r²SCAN single point, 2 runs (8 atoms): 8 s (48 k-points) and 28 s (180 k-points) on 4 vCPUs (Intel Xeon 6975P-C).", "Our DFT code, r²SCAN single point with band energies, 2 runs (8 atoms, 96 k-points): 15 s (bands at 5 k-points) and 68 s (bands at 185 k-points) on 4 vCPUs (Intel Xeon 6975P-C).", "Our DFT code, HSE06 single point with band energies (8 atoms, 75 k-points, bands at 2 k-points): 2.5 min on 16 vCPUs (AMD EPYC).", "Our DFT code, HSE06 single point (8 atoms, 75 k-points): 2.0 min on 16 vCPUs (AMD EPYC).", "Our DFT code, r²SCAN single point with band energies (8 atoms, 75 k-points, bands at 4 k-points): 16 s on 4 vCPUs (AMD EPYC).", "Our DFT code, r²SCAN DFPT permittivity and Born charges with their ground state (8 atoms, 32 k-points): 2.2 min on 16 vCPUs (AMD EPYC).", "Our DFT code, r²SCAN DFPT Γ-point phonons with their ground state (8 atoms, 32 k-points): 26 s on 16 vCPUs (AMD EPYC).", "pydefect, finite-size charge corrections, 47 runs: 2 to 3 s each on 4 vCPUs, summing to 2.0 min.", "Its runs, timed or not, include those on the perfect crystal, and the semilocal search for the defect's structures."]}}